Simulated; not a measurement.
{"formula": "Sc4Cu2AgAl", "space_group": "R-3m", "property": "plasma frequency and Fermi velocity", "method": {"name": "r²SCAN", "program": "The DFT code and BoltzTraP2 26.3.1", "known_error": "In our tests on 28 metals, its plasma frequencies missed the measured ones by 13% in the median and were mostly too high, most of all in the magnets Fe and FeSn, at 1.7 and 2.6 times the measured."}, "notes": ["BoltzTraP2 interpolated the bands from 1030 irreducible k-points. The sums over the Fermi surface are at 300 K, without spin–orbit coupling. The plasma frequency is Drude's, unscreened. All electrons are taken to have one mean free path λ, which isn't calculated. Correlations that make electrons heavier are left out."], "structure": {"cell": {"a": 4.693, "c": 23.162}, "sites": [["Sc", "6c", 0, 0, 0.124], ["Sc", "6c", 0, 0, 0.375], ["Cu", "6c", 0, 0, 0.2435], ["Ag", "3a", 0, 0, 0], ["Al", "3b", 0, 0, 0.5]], "relaxed_in": "r²SCAN", "starting_structure": "a calculated one from the Alexandria database"}, "values": {"plasma_frequency_eV": 3.95, "rms_fermi_velocity_1e5_m_per_s": 4.05, "resistivity_times_mean_free_path_1e-16_ohm_m2": 13.3, "lowest_plasma_frequency_eV": 3.38, "highest_plasma_frequency_eV": 4.2, "resistivity_times_mean_free_path_along_best_axis_1e-16_ohm_m2": 11.8, "resistivity_times_mean_free_path_along_worst_axis_1e-16_ohm_m2": 17.6}, "ground_state": {"method": "r²SCAN", "program": "dft", "energy_above_hull_meV_per_atom": 27, "magnetic_order": "none"}, "notes_on_the_results": {"notes": ["The plasma frequency is 4.20 eV in the ab plane and 3.38 along c, with a root mean square of 3.95. On their own k-mesh, these sums have 0.67 states per eV and atom at the Fermi level.", "The resistivity times λ is 11.8 × 10⁻¹⁶ Ω m² in the ab plane and 17.6 along c, with a harmonic mean of 13.3."]}, "run_times": {"this_property": ["r²SCAN single point with band energies, 2 runs (8 atoms, 338 k-points): 14 s (bands at 58 k-points) and 21 s (bands at 144 k-points) on 4 vCPUs (AMD EPYC).", "r²SCAN single point with band energies, 5 runs (8 atoms, 338 k-points): from 12 s (bands at 396 k-points) to 25 s (bands at 1,030 k-points) on 16 vCPUs (AMD EPYC), summing to 76 s.", "BoltzTraP2, band interpolation and Boltzmann transport, 4 runs (8 atoms, 6 bands): from 4 s (144 irreducible k-points) to 12 s (1,030 irreducible k-points) on 4 vCPUs (Intel Xeon), summing to 30 s.", "Together these used 25 vCPU-minutes."]}}